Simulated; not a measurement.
{"formula": "Mg5Ga2Sn", "space_group": "I4/mcm", "property": "electric field gradients and quadrupole couplings", "method": {"name": "r²SCAN", "program": "dft", "known_error": "In our tests on 74 crystals, 83 quadrupole couplings of various elements lay typically 10% from the measured ones, and within 25% four times in five, though small ones can be far off."}, "notes": ["The gradients are for atoms at rest. Vzz is the tensor's principal value of largest size. A coupling is the size of eQVzz/h, for the isotope's tabulated quadrupole moment Q (Stone, IAEA, INDC(NDS)-0833, 2021). A site's number counts its element's sites in the structure's order.", "Spin–orbit coupling is left out, which can move the gradients at and beside Sn. In our tests it moved some heavy elements' by next to nothing, and Bi's in Bi₂Se₃ by over half."], "caution": "Some of these results are doubtful; see the notes after them.", "structure": {"cell": {"a": 7.097, "c": 13.596}, "sites": [["Mg", "4c", 0, 0, 0], ["Mg", "16l", 0.1701, 0.6701, 0.14], ["Ga", "8h", 0.3733, 0.8733, 0], ["Sn", "4a", 0, 0, 0.25]], "relaxed_in": "r²SCAN", "starting_structure": "a calculated one from the Alexandria database"}, "values": {"sites": {"Mg1": {"Vzz_1e21_V_per_m2": 1.74, "asymmetry": 0.0, "isotope": "25Mg", "quadrupole_coupling_size_MHz": 8.38, "highest_NQR_line_MHz": 2.51}, "Mg2": {"Vzz_1e21_V_per_m2": 0.43, "asymmetry": 0.64, "isotope": "25Mg", "quadrupole_coupling_size_MHz": 2.06, "highest_NQR_line_MHz": 0.578}, "Ga": {"Vzz_1e21_V_per_m2": 1.61, "asymmetry": 0.94, "Vzz_axis": "along c", "isotope": "69Ga", "quadrupole_coupling_size_MHz": 6.65, "highest_NQR_line_MHz": 3.78}, "Sn": {"Vzz_1e21_V_per_m2": 2.4, "asymmetry": 0.0}}}, "ground_state": {"method": "r²SCAN", "program": "dft", "energy_above_hull_meV_per_atom": 60, "magnetic_order": "none"}, "notes_on_the_results": {"notes": ["At Ga, a coarser mesh of k-points changes the gradient by 18%.", "By Löwdin's projections, Ga's p orbital along the axis of Vzz holds 1.21 electrons, and the two across it 1.09 each on average. These counts move charge from anions to cations, so they compare only between sites with like neighbours, and to about 0.03 electron. In our tests an imbalance of under 0.2 electron followed the gradient poorly.", "At Mg1, Mg2 and Sn, a coarser mesh of k-points may change the gradient by up to a quarter, or by 0.04 × 10²¹ V/m² where it is small.", "Where the asymmetry is near 1, Vzz's sign and axis say little."]}, "run_times": {"this_property": ["r²SCAN single point with electric field gradients (16 atoms, 600 k-points): 13 s on 16 vCPUs (AMD EPYC).", "r²SCAN single point with electric field gradients (16 atoms, 245 k-points): 24 s on 4 vCPUs (Intel Xeon).", "r²SCAN single point (16 atoms, 245 k-points): 37 s on 4 vCPUs (Intel Xeon).", "Together these used 7.5 vCPU-minutes."]}}